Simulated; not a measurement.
{"formula": "Ni3Mn3Te2O16", "space_group": "Cm", "property": "electric field gradients and quadrupole couplings", "method": {"name": "r²SCAN+U (U = 2.4 eV on Ni and 1.7 eV on Mn)", "program": "our DFT code", "known_error": "In our tests on 74 crystals, none a known magnet or with a U, 83 quadrupole couplings lay typically 10% from the measured ones, but small ones can be far off, and in four salts with nearly degenerate d orbitals Fe's Mössbauer splittings were mostly 1.6 to 3 times too large."}, "notes": ["The gradients are for atoms at rest. Vzz is the tensor's principal value of largest size. A coupling is the size of eQVzz/h, for the isotope's tabulated quadrupole moment Q (Stone, IAEA, INDC(NDS)-0833, 2021). A site's number counts its element's sites in the structure's order.", "Spin–orbit coupling is left out, which can move the gradients at and beside Te. In our tests it moved some heavy elements' by next to nothing, and Bi's in Bi₂Se₃ by over half.", "The gradients are those of the magnetic state, whose order, uneven filling of the orbitals or slight distortion can give a site a gradient or an asymmetry that the structure's symmetry forbids. Where it makes a site's atoms differ, the largest is given. An NQR line leaves out the hyperfine field of that order, which would split it.", "The remaining notes are on the crystal's structure and ground state.", "In our tests on oxides, the gap in r²SCAN with a U missed measured ones by 0.5 eV on average, and was about as often too wide as too narrow.", "r²SCAN+U can choose the wrong magnetic order, or give one to a crystal that really has none."], "caution": "Some of these results are doubtful; see the notes after them.", "structure": {"cell": {"a": 10.116, "b": 5.692, "c": 9.077, "beta": 92.38}, "sites": [["Ni", "2a", 0, 0, 0], ["Ni", "4b", 0.0818, 0.2519, 0.4977], ["Mn", "2a", 0.3341, 0, 0.5019], ["Mn", "4b", 0.2536, 0.2517, 0.9991], ["Te", "2a", 0.502, 0, 0.7743], ["Te", "2a", 0.8384, 0, 0.2762], ["O", "2a", 0.0073, 0, 0.3786], ["O", "2a", 0.1701, 0, 0.5915], ["O", "2a", 0.1795, 0, 0.0947], ["O", "2a", 0.3407, 0, 0.8912], ["O", "2a", 0.4941, 0, 0.4026], ["O", "2a", 0.6434, 0, 0.6274], ["O", "2a", 0.6873, 0, 0.1233], ["O", "2a", 0.8225, 0, 0.8957], ["O", "4b", 0.0868, 0.2533, 0.8805], ["O", "4b", 0.2576, 0.2568, 0.3856], ["O", "4b", 0.4007, 0.27, 0.135], ["O", "4b", 0.4157, 0.2197, 0.6342]], "relaxed_in": "r²SCAN+U (U = 2.4 eV on Ni and 1.7 eV on Mn)", "starting_structure": "a calculated one from the Alexandria database"}, "values": {"sites": {"Ni1": {"Vzz_1e21_V_per_m2": -4.38, "asymmetry": 0.15, "isotope": "61Ni", "quadrupole_coupling_size_MHz": 17.2, "highest_NQR_line_MHz": 8.62}, "Ni2": {"Vzz_1e21_V_per_m2": -3.33, "asymmetry": 0.38, "isotope": "61Ni", "quadrupole_coupling_size_MHz": 13.0, "highest_NQR_line_MHz": 6.67}, "Mn1": {"Vzz_1e21_V_per_m2": -3.45, "asymmetry": 0.03, "Vzz_axis": "towards a neighbouring O", "isotope": "55Mn", "quadrupole_coupling_size_MHz": 27.5, "highest_NQR_line_MHz": 8.26}, "Mn2": {"Vzz_1e21_V_per_m2": -8.83, "asymmetry": 0.46, "Vzz_axis": "towards a neighbouring O", "isotope": "55Mn", "quadrupole_coupling_size_MHz": 70.5, "highest_NQR_line_MHz": 20.4}, "Te1": {"Vzz_1e21_V_per_m2": 10.1, "asymmetry": 0.77}, "Te2": {"Vzz_1e21_V_per_m2": 8.54, "asymmetry": 0.47}, "O1": {"Vzz_1e21_V_per_m2": -12.2, "asymmetry": 0.95, "isotope": "17O", "quadrupole_coupling_size_MHz": 7.56, "highest_NQR_line_MHz": 2.01}, "O2": {"Vzz_1e21_V_per_m2": -5.87, "asymmetry": 0.14, "isotope": "17O", "quadrupole_coupling_size_MHz": 3.64, "highest_NQR_line_MHz": 1.09}, "O3": {"Vzz_1e21_V_per_m2": -5.51, "asymmetry": 0.49, "isotope": "17O", "quadrupole_coupling_size_MHz": 3.41, "highest_NQR_line_MHz": 0.982}, "O4": {"Vzz_1e21_V_per_m2": -12.1, "asymmetry": 0.94, "isotope": "17O", "quadrupole_coupling_size_MHz": 7.51, "highest_NQR_line_MHz": 2.0}, "O5": {"Vzz_1e21_V_per_m2": -4.81, "asymmetry": 0.06, "isotope": "17O", "quadrupole_coupling_size_MHz": 2.98, "highest_NQR_line_MHz": 0.893}, "O6": {"Vzz_1e21_V_per_m2": -6.82, "asymmetry": 0.83, "isotope": "17O", "quadrupole_coupling_size_MHz": 4.22, "highest_NQR_line_MHz": 1.15}, "O7": {"Vzz_1e21_V_per_m2": -6.02, "asymmetry": 0.71, "isotope": "17O", "quadrupole_coupling_size_MHz": 3.73, "highest_NQR_line_MHz": 1.03}, "O8": {"Vzz_1e21_V_per_m2": -5.08, "asymmetry": 0.48, "isotope": "17O", "quadrupole_coupling_size_MHz": 3.14, "highest_NQR_line_MHz": 0.905}, "O9": {"Vzz_1e21_V_per_m2": 13.0, "asymmetry": 0.59, "isotope": "17O", "quadrupole_coupling_size_MHz": 8.07, "highest_NQR_line_MHz": 2.29}, "O10": {"Vzz_1e21_V_per_m2": 13.0, "asymmetry": 0.82, "isotope": "17O", "quadrupole_coupling_size_MHz": 8.08, "highest_NQR_line_MHz": 2.2}, "O11": {"Vzz_1e21_V_per_m2": -9.36, "asymmetry": 0.94, "isotope": "17O", "quadrupole_coupling_size_MHz": 5.79, "highest_NQR_line_MHz": 1.55}, "O12": {"Vzz_1e21_V_per_m2": 8.39, "asymmetry": 0.96, "isotope": "17O", "quadrupole_coupling_size_MHz": 5.19, "highest_NQR_line_MHz": 1.38}}}, "ground_state": {"method": "r²SCAN+U", "program": "our DFT code", "energy_above_hull_meV_per_atom": 109, "magnetic_order": "ferrimagnetic", "kind_of_order_is_decided_in_this_method": false}, "notes_on_the_results": {"notes": ["By Löwdin's projections, Mn1's d orbitals hold 4.95 electrons, and dxy + dx²−y² − (dxz + dyz)/2 − dz² is −0.01, with z along the axis of Vzz; Mn2's d orbitals hold 4.97 electrons, and dxy + dx²−y² − (dxz + dyz)/2 − dz² is −0.11, with z along the axis of Vzz. These counts move charge from anions to cations, so they compare only between sites with like neighbours, and to about 0.03 electron. A positive imbalance makes Vzz more positive, but uneven p orbitals, which aren't counted, often outweigh it.", "The gradient at Ni1 and Ni2 is less sure than the known error says. In our repeats of gradients over 0.3 × 10²¹ V/m² that passed our other checks, our DFT code's and VASP's sizes differed by over a quarter at 17 of 48 sites of Ni and 12 of 44 of Ir, against 4% of all others.", "Where the asymmetry is near 1, Vzz's sign and axis say little.", "The remaining notes are on the crystal's structure and ground state.", "The magnetic order is undecided, since the lowest states are too close to rank with confidence.", "The electrons with a U may settle in several states, and this is the lowest that a search found in this cell."]}, "run_times": {"this_property": ["Our DFT code, r²SCAN+U single point with electric field gradients (24 atoms, 384 k-points, spin-polarised): 3.4 min on 16 vCPUs (AMD EPYC).", "Our DFT code, r²SCAN+U single point (24 atoms, 384 k-points, spin-polarised): 4.2 min on 16 vCPUs (AMD EPYC).", "Together these used 2.0 vCPU-hours."]}}